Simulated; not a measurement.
{"material": "amorphous Ge₄₂Sb₇Te₃₀Se₂₁", "family": "selector and phase-change alloys", "design": {"base": "Ge", "second": "Se", "second_percent": 21, "third": "Te", "third_percent": 30, "fourth": "Sb", "fourth_percent": 7}, "nominal_atomic_percent": {"Ge": 42.0, "Sb": 7.0, "Se": 21.0, "Te": 30.0}, "method": "One cell of this glass, which learned potentials quenched from the melt and DFT then relaxed. One cell's values scatter about the glass's. The melts were cooled under a load, which was chosen to bring six trial glasses near their measured densities. So fast a quench leaves more disorder than a real glass has, and the composition may really crystallise or unmix. VASP then calculated the cells in r²SCAN+rVV10 at one k-point, without spin. A cell counts as relaxed if no force is over 0.15 eV/Å. A learned potential proposes how the ions follow a strain or a field, and directions in which it slides are pinned. That can leave one cell's modulus a fifth too high. The moduli are Voigt's averages, an upper bound. Neighbours are counted within 0.4 Å of the sum of their covalent radii but not across four-membered rings, and their means are over the atoms. The mean bond length averages each kind of bond's median. The formation energy is from the elements' crystals and molecules, whose runs had their own cutoff and k-meshes, with no correction. The electrons' responses are plain r²SCAN's. The spectrum is of independent electrons on a finer mesh, with the empty bands raised by HSE06's shift. Tauc's line is fitted where α is 100,000 to 400,000 per cm. The index is at 1550 nm, from that spectrum alone. The index leaves out the defects' absorption, below the Tauc gap or under 0.25 eV in r²SCAN. A nearly gapless cell's index can be a fifth from the others'.", "check_against_measurements": {"summary": "Against measurements on chalcogenide films and glasses, this method's mean error, and its root-mean-square error in a change, were: density 3% low and 4% (32 cases, and 1 with no value); Young's modulus 14% low and 20% (32 cases); index 7% high and 11% (18 cases); dielectric constant κ 4% high and 24% (8 cases, and 2 with no value); Tauc gap 22% low and 29% (27 cases). Over amorphous materials of all sorts, they were 1% high and 2% for 50 bond lengths, and 1% high and 13% for 53 coordination numbers. Between like materials the Tauc gap did no better than predicting no change. There were too few cases to judge dielectric constant κ. No formation energy or thermal conductivity was compared.", "properties": {"density": {"bar": "met", "least_change_taken_as_resolved": "10%"}, "Young's modulus": {"bar": "missed, with an error in a change of 20%, against a bar of 13% and 44% for predicting no change", "least_change_taken_as_resolved": "22%"}, "refractive index": {"bar": "missed, with an error in a change of 11%, against a bar of 3.5% and 22% for predicting no change", "least_change_taken_as_resolved": "13%"}, "mean bond length": {"bar": "missed, with an error in a change of 2.7% among films, against a bar of 2% and 22% for predicting no change", "least_change_taken_as_resolved": "4%"}, "mean coordination number": {"bar": "missed, with an error in a change of 13% (15% among films), against a bar of 10% and 69% for predicting no change", "least_change_taken_as_resolved": "17%"}}, "failed": {"Tauc gap, between like materials": "an error in a change of 29%, against a bar of 9% and 24% for predicting no change"}}, "doubts": ["Its gap in r²SCAN is under 0.25 eV on the spectrum's finer mesh, and defect levels often inflate such a cell's ε∞, which here is 16.7."], "atoms_in_the_cell": {"Ge": 42, "Sb": 8, "Se": 21, "Te": 30}, "density_g_per_cm3": 5.373, "youngs_modulus_gpa": 27.528, "mean_coordination": 2.97, "mean_bond_length_angstrom": 2.659, "formation_energy_ev_per_atom": -0.011, "static_dielectric_constant": 33.942, "refractive_index": 4.404, "tauc_gap_ev": 0.608, "bulk_modulus_gpa": 22.254, "shear_modulus_gpa": 10.638, "electronic_dielectric_constant": 16.707, "hse06_gap_between_levels_at_gamma_ev": 0.515, "failures": [], "structure_from_the_learned_potential": {"cubic_cell_side_angstrom": 14.305, "positions_angstrom": {"Ge": [[4.534, 5.513, 1.938], [6.442, 3.312, 8.823], [14.143, 11.193, 4.729], [1.137, 2.563, 10.034], [13.857, 4.889, 5.847], [2.436, 4.759, 3.254], [10.293, 5.661, 0.962], [10.446, 9.022, 7.994], [4.946, 4.614, 7.015], [7.172, 6.097, 8.993], [2.294, 5.763, 11.262], [12.157, 1.73, 5.237], [5.505, 9.009, 3.613], [9.803, 11.098, 4.365], [9.373, 11.276, 11.97], [1.378, 5.554, 7.392], [6.144, 2.772, 3.42], [12.46, 1.841, 7.755], [5.783, 9.172, 11.724], [9.963, 1.694, 0.709], [0.062, 10.544, 2.306], [1.34, 7.257, 9.286], [8.807, 7.985, 9.524], [2.311, 10.084, 11.48], [9.427, 7.427, 11.833], [6.367, 0.871, 8.09], [13.635, 8.343, 12.858], [5.13, 12.028, 0.706], [12.105, 14.199, 3.454], [2.089, 0.348, 3.293], [8.013, 7.775, 5.435], [7.557, 9.131, 0.523], [12.997, 6.425, 3.909], [8.292, 1.802, 4.366], [2.835, 3.886, 13.147], [1.985, 9.13, 7.787], [3.716, 12.032, 4.914], [4.638, 1.925, 1.502], [1.987, 10.739, 0.638], [12.579, 10.293, 8.566], [10.547, 1.193, 9.165], [4.891, 0.658, 11.384]], "Sb": [[4.475, 8.822, 6.745], [8.984, 0.846, 12.706], [9.702, 13.039, 8.397], [14.121, 5.685, 0.351], [12.766, 13.762, 13.293], [8.304, 3.681, 12.146], [11.313, 8.767, 3.857], [4.359, 11.944, 9.536]], "Se": [[5.613, 3.058, 11.079], [3.48, 12.199, 12.067], [7.222, 5.575, 6.545], [5.102, 3.969, 0.073], [8.795, 3.711, 1.2], [6.47, 5.165, 3.268], [10.31, 9.242, 13.09], [1.681, 7.271, 13.132], [11.274, 11.842, 10.212], [3.176, 9.99, 3.876], [10.654, 12.621, 14.033], [14.278, 0.771, 8.978], [7.6, 9.931, 10.151], [5.231, 11.597, 6.642], [12.208, 4.701, 2.279], [14.263, 2.811, 4.737], [12.191, 10.022, 1.601], [2.541, 3.628, 8.377], [0.296, 10.662, 12.903], [6.752, 11.012, 13.316], [4.36, 13.652, 3.303]], "Te": [[7.328, 13.506, 9.978], [0.783, 13.094, 1.369], [1.382, 3.361, 1.037], [12.49, 4.431, 8.025], [12.565, 1.754, 0.734], [3.234, 6.37, 5.637], [10.085, 3.382, 5.428], [10.523, 7.02, 6.363], [1.414, 13.129, 5.659], [4.828, 7.376, 9.24], [0.98, 7.065, 2.587], [4.777, 8.04, 1.166], [14.28, 8.942, 6.09], [6.101, 0.279, 14.252], [8.595, 10.428, 6.672], [13.161, 8.015, 10.071], [9.425, 0.008, 2.74], [7.551, 14.142, 5.967], [10.878, 5.305, 12.367], [1.522, 11.354, 9.071], [2.349, 1.375, 12.141], [11.557, 1.535, 11.565], [4.505, 2.475, 5.412], [11.892, 12.353, 5.646], [6.926, 11.097, 2.665], [9.104, 3.457, 9.35], [3.82, 0.254, 8.544], [14.221, 4.419, 11.366], [7.035, 6.935, 12.765], [9.045, 7.406, 2.868]]}}, "structure_relaxed_by_dft": {"cubic_cell_side_angstrom": 14.324, "positions_angstrom": {"Ge": [[4.455, 5.539, 1.946], [6.36, 3.219, 8.926], [14.232, 11.368, 4.691], [1.097, 2.525, 9.908], [13.777, 4.984, 5.782], [2.31, 4.736, 3.146], [10.017, 5.758, 0.874], [10.482, 9.201, 8.084], [4.87, 4.669, 7.147], [7.175, 6.054, 9.114], [2.364, 5.868, 11.088], [12.181, 1.78, 5.123], [5.463, 9.079, 3.626], [9.912, 11.156, 4.43], [9.319, 11.19, 12.076], [1.319, 5.618, 7.286], [6.135, 2.811, 3.549], [12.425, 1.802, 7.675], [5.822, 9.122, 11.902], [9.929, 1.709, 0.734], [0.042, 10.677, 2.27], [1.343, 7.335, 9.184], [8.895, 7.938, 9.546], [2.254, 10.053, 11.393], [9.527, 7.379, 11.872], [6.492, 0.811, 8.2], [13.679, 8.378, 12.784], [5.2, 12.084, 0.917], [12.13, 14.246, 3.331], [2.595, 0.721, 2.978], [7.961, 7.642, 5.851], [7.624, 9.114, 0.707], [12.911, 6.457, 3.825], [8.332, 1.84, 4.372], [2.75, 3.863, 12.982], [2.006, 9.187, 7.635], [3.66, 12.132, 4.851], [4.734, 1.921, 1.597], [1.955, 10.817, 0.584], [12.645, 10.449, 8.622], [10.514, 1.237, 9.185], [4.824, 0.496, 11.463]], "Sb": [[4.519, 8.767, 6.621], [9.052, 0.785, 12.732], [9.754, 13.035, 8.528], [13.986, 5.751, 0.271], [12.745, 13.668, 13.461], [8.242, 3.581, 12.234], [11.25, 8.708, 4.037], [4.525, 11.84, 9.426]], "Se": [[5.597, 2.936, 11.234], [3.712, 12.002, 11.99], [7.317, 5.317, 6.716], [4.988, 3.923, 0.125], [8.693, 3.666, 1.276], [6.368, 5.201, 3.34], [10.448, 9.194, 13.098], [1.726, 7.247, 13.056], [11.281, 11.871, 10.371], [3.155, 10.188, 3.624], [10.631, 12.644, 14.298], [14.172, 0.71, 9.002], [7.685, 9.859, 10.323], [5.233, 11.585, 6.487], [12.056, 4.851, 2.141], [14.256, 2.952, 4.63], [12.244, 9.823, 1.687], [2.191, 3.4, 7.947], [0.254, 10.718, 12.835], [6.803, 10.942, 13.493], [4.64, 13.73, 3.367]], "Te": [[7.372, 13.413, 10.09], [0.969, 13.298, 1.307], [1.235, 3.43, 0.847], [12.489, 4.383, 7.996], [12.521, 1.767, 0.803], [3.176, 6.342, 5.517], [10.15, 3.463, 5.285], [10.608, 7.106, 6.54], [1.45, 13.273, 5.626], [4.87, 7.519, 9.182], [0.909, 7.073, 2.524], [4.844, 8.059, 1.136], [14.254, 9.073, 6.013], [6.131, 0.248, 0.055], [8.623, 10.481, 6.668], [13.176, 8.051, 10.029], [9.414, 14.316, 2.721], [7.716, 14.218, 6.047], [10.903, 5.209, 12.516], [1.618, 11.388, 9.005], [2.244, 1.286, 12.052], [11.612, 1.478, 11.587], [4.485, 2.469, 5.532], [12.008, 12.491, 5.646], [7.059, 11.089, 2.758], [9.054, 3.509, 9.416], [3.934, 0.162, 8.594], [14.316, 4.425, 11.258], [7.152, 6.888, 12.876], [8.884, 7.365, 3.244]]}}, "run_times": ["melt and quench on a learned NEP in LAMMPS, and an anneal on PET-MAD-S 1.6, 6 runs (99 to 101 atoms): 1,064 to 1,320 s each on 4 vCPUs (AMD EPYC).", "r²SCAN+rVV10 relaxation in VASP, 6 runs (99 to 101 atoms): 327 to 1,062 s each on 16 vCPUs (AMD EPYC, Intel Xeon).", "r²SCAN response to a field in VASP, with no result, 2 runs: 60 to 10,186 s each on 16 vCPUs (AMD EPYC, Intel Xeon).", "r²SCAN+rVV10 elastic constants in VASP, 6 runs (99 to 101 atoms): 759 to 1,100 s each on 16 vCPUs (AMD EPYC, Intel Xeon).", "HSE06 levels in VASP, 4 runs (99 to 101 atoms): 151 to 241 s each on 16 vCPUs (AMD EPYC, Intel Xeon).", "r²SCAN optical spectrum in VASP, 4 runs (99 to 101 atoms): 382 to 635 s each on 16 vCPUs (AMD EPYC, Intel Xeon).", "r²SCAN response to a field in VASP, 2 runs (101 atoms): 2,544 to 2,712 s each on 16 vCPUs (AMD EPYC, Intel Xeon).", "r²SCAN+rVV10 force constants in VASP, 2 runs (101 atoms): 613 to 711 s each on 16 vCPUs (AMD EPYC)."]}